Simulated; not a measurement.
{"formula": "Fr2KLuI6", "space_group": "Fm-3m", "property": "spin–orbit splittings at the band edges", "method": {"name": "r²SCAN with spin–orbit coupling", "program": "dft", "known_error": "In our tests on 11 semiconductors with no atom heavier than tellurium, r²SCAN's split-off energies were typically 5% under the measured ones (in Carrier and Wei, arXiv:cond-mat/0403409), while its gaps are usually too narrow, and its spin splittings have had only one test against measurement (Sakano et al., arXiv:1205.3005)."}, "notes": ["The bands, and so the gap, were made self-consistent with spin–orbit coupling, with no atom moved.", "The crystal has an inversion, which with time reversal keeps every level twofold, so no band's spins are split.", "The remaining notes are on the crystal's structure and ground state.", "Nearly all the compounds of Fr from which the hull is built are copies of like elements' compounds, so a missing competing phase is likelier than usual.", "The gap of a halide in r²SCAN+rVV10 is typically 25 to 35% too narrow, by our tests.", "With spin–orbit coupling a gap in r²SCAN+rVV10 is usually too narrow, so it needn't be nearer the real one than the gap without."], "values": {"r²SCAN_gap_without_the_coupling_eV": 3.96, "r²SCAN_gap_with_the_coupling_eV": 3.72, "valence_top_at": "Γ", "conduction_bottom_at": "Γ", "valence_spin_splitting_meV": 0, "valence_spin_splitting_coefficient_α_eV_Å": 0, "conduction_spin_splitting_meV": 0, "conduction_spin_splitting_coefficient_α_eV_Å": 0}, "structure": {"cell": {"a": 12.428}, "sites": [["Fr", "8c", 0.25, 0.25, 0.25], ["K", "4a", 0, 0, 0], ["Lu", "4b", 0.5, 0.5, 0.5], ["I", "24e", 0.2632, 0, 0]], "relaxed_in": "r²SCAN+rVV10", "starting_structure": "a guess, made by putting other elements into another crystal's structure, with its cell estimated from like compounds, by learned potentials and a fit to DFT's volumes"}, "ground_state": {"method": "r²SCAN+rVV10", "program": "dft", "energy_above_hull_meV_per_atom": 29, "magnetic_order": "none"}, "notes_on_the_results": {"notes": ["Without the coupling, the valence edge at Γ is a threefold level. With it, the second pair of levels there lies under 1 meV lower than the first, and the third 81 meV lower. The closest fit to one threefold level has a split-off energy of 81 meV. That doesn't count as a value, since without the coupling another level lies only 229 meV beyond it, and may be among those pairs.", "Without the coupling, the conduction edge at Γ is a threefold level. With it, the second pair of levels there lies under 1 meV higher than the first, and the third 144 meV higher. The closest fit to one threefold level has a split-off energy of 144 meV, with the reverse of the coupling's sign in p orbitals. That doesn't count as a value, since without the coupling another level lies only 292 meV beyond it, and may be among those pairs."]}, "run_times": {"this_property": ["r²SCAN single point, 2 runs (10 atoms): 14 s (3×3×3 k-mesh) and 27 s (5×5×5 k-mesh) on 4 vCPUs (Intel Xeon).", "r²SCAN single point with band energies, 3 runs (10 atoms, 3×3×3 k-mesh): from 19 s (bands at 5 k-points) to 42 s (bands at 22 k-points) on 4 vCPUs (Intel Xeon), summing to 81 s.", "r²SCAN+SOC single point with band energies (10 atoms, 3×3×3 k-mesh, with a search for the band edges over many further k-points): 3.1 min on 16 vCPUs (Intel Xeon).", "Together these used 58 vCPU-minutes."]}}